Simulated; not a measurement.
{"formula": "Ba2PdAu3Sn4", "space_group": "P-4m2", "property": "Mössbauer parameters", "of": {"nucleus": "119Sn"}, "method": {"name": "r²SCAN", "program": "dft", "known_error": "In our tests its isomer shifts missed 27 measured ones by 0.12 mm/s on average, and its splittings were typically a quarter off, and too large for tin(II)."}, "notes": ["The parameters are for atoms at rest. Velocities are for the γ ray of 23.87 keV. The splitting has the sign of eQVzz, for the excited level's tabulated quadrupole moment Q of −132 mb (Stone, IAEA, INDC(NDS)-0833, 2021). A site's number counts its element's sites in the structure's order.", "The isomer shift is against CaSnO₃ or SnO₂, from the density at the nucleus by a straight line that is fitted to the measured shifts of 27 sites. How well it ranks similar crystals hasn't been tested.", "Spin–orbit coupling is left out, which can move the gradients at and beside Au and Sn. In our tests it moved some heavy elements' by next to nothing, and Bi's in Bi₂Se₃ by over half."], "structure": {"cell": {"a": 4.817, "c": 11.149}, "sites": [["Ba", "2g", 0, 0.5, 0.2435], ["Pd", "1a", 0, 0, 0], ["Au", "1b", 0.5, 0.5, 0], ["Au", "2g", 0, 0.5, 0.6342], ["Sn", "1c", 0.5, 0.5, 0.5], ["Sn", "1d", 0, 0, 0.5], ["Sn", "2g", 0, 0.5, 0.8833]], "relaxed_in": "r²SCAN", "starting_structure": "a calculated one from the Alexandria database"}, "values": {"sites": {"Sn1": {"isomer_shift_mm_per_s": 2.22, "quadrupole_splitting_mm_per_s": 1.13, "Vzz_1e21_V_per_m2": -13.7, "asymmetry": 0, "Vzz_axis": "along c"}, "Sn2": {"isomer_shift_mm_per_s": 2.22, "quadrupole_splitting_mm_per_s": 1.08, "Vzz_1e21_V_per_m2": -13.1, "asymmetry": 0, "Vzz_axis": "along c"}, "Sn3": {"isomer_shift_mm_per_s": 1.89, "quadrupole_splitting_mm_per_s": -0.25, "Vzz_1e21_V_per_m2": 2.9, "asymmetry": 0.55, "Vzz_axis": "along c (towards a neighbouring Au)"}}, "mean_isomer_shift_mm_per_s": 2.05}, "ground_state": {"method": "r²SCAN", "program": "dft", "energy_above_hull_meV_per_atom": 5, "magnetic_order": "none"}, "notes_on_the_results": {"notes": ["At Sn3, a coarser mesh of k-points changes the quadrupole splitting by 0.02 mm/s.", "By Löwdin's projections, Sn1's valence shell holds 1.55 s and 2.75 p electrons, of which the p orbital along the axis of Vzz holds 1.05 electrons, and the two across it 0.85 each on average; Sn2's valence shell holds 1.55 s and 2.76 p electrons, of which the p orbital along the axis of Vzz holds 1.05 electrons, and the two across it 0.86 each on average; Sn3's valence shell holds 1.46 s and 2.91 p electrons, of which the p orbital along the axis of Vzz holds 0.96 electrons, and the two across it 0.98 each on average. These counts move charge from anions to cations, so they compare only between sites with like neighbours, and to about 0.03 electron. In our tests an imbalance of under 0.2 electron followed the gradient poorly. In a few test crystals an s electron was worth about +3.6 mm/s of shift, and a p electron −0.4."]}, "run_times": {"this_property": ["r²SCAN single point with electric field gradients, 2 runs (10 atoms): 20 s (726 k-points) and 32 s (1,440 k-points) on 16 vCPUs (AMD EPYC).", "r²SCAN single point (10 atoms, 384 k-points): 55 s on 4 vCPUs (AMD EPYC).", "Together these used 18 vCPU-minutes."]}}